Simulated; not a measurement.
{"formula": "YAgTe2", "space_group": "P3m1", "property": "spin–orbit splittings at the band edges", "method": {"name": "r²SCAN with spin–orbit coupling", "program": "dft", "known_error": "In our tests on 11 semiconductors with no atom heavier than tellurium, r²SCAN's split-off energies were typically 5% under the measured ones (in Carrier and Wei, arXiv:cond-mat/0403409), while its gaps are usually too narrow, and its spin splittings have had only one test against measurement (Sakano et al., arXiv:1205.3005)."}, "notes": ["The bands, and so the gap, were made self-consistent with spin–orbit coupling, with no atom moved.", "The remaining notes are on the crystal's structure and ground state.", "r²SCAN+rVV10 puts Cu's and Ag's filled d levels too high, so such a compound's gap is typically 0.6 to 1.1 eV too narrow, and can close.", "With spin–orbit coupling a gap in r²SCAN+rVV10 is usually too narrow, so it needn't be nearer the real one than the gap without."], "structure": {"cell": {"a": 4.459, "c": 7.276}, "sites": [["Ag", "1a", 0, 0, 0], ["Y", "1b", "1/3", "2/3", 0.4011], ["Te", "1a", 0, 0, 0.6241], ["Te", "1c", "2/3", "1/3", 0.1536]], "relaxed_in": "r²SCAN+rVV10", "starting_structure": "a calculated one from the Alexandria database"}, "values": {"r²SCAN_gap_without_the_coupling_eV": 1.34, "r²SCAN_gap_with_the_coupling_eV": 1.09, "valence_top_at": "Γ", "conduction_bottom_at": "L", "valence_split_off_energy_eV": 0.73, "valence_spin_splitting_meV": 0, "valence_spin_splitting_coefficient_α_eV_Å": 0.08, "conduction_spin_splitting_meV": 0, "conduction_spin_splitting_coefficient_α_eV_Å": 0.06}, "ground_state": {"method": "r²SCAN+rVV10", "program": "dft", "energy_above_hull_meV_per_atom": 31, "magnetic_order": "none"}, "notes_on_the_results": {"notes": ["Without the coupling, the valence edge at Γ has three levels within 81 meV. With it, the second pair of levels there lies 68 meV lower than the first, and the third 764 meV lower. That fits one threefold level which the crystal field has split, with a split-off energy of 727 meV, though the levels' orbitals weren't examined.", "Without the coupling, the conduction edge isn't a threefold level that lies clear of the other bands, so it gets no split-off energy.", "Spins at the valence edge: the band's two branches lie within 1 meV of each other. Near Γ they part by 2αk, with a linear coefficient α of 0.08 eV Å along [0 0 1] and next to nothing across it. The two branches carry next to no spin.", "Spins at the conduction edge: the band's two branches lie within 1 meV of each other. Near L they part by 2αk, with a linear coefficient α of 0.06 eV Å along [0 1 0], under 0.05 roughly along [1 0 −3], and next to nothing at right angles to both. The spins mix Rashba's pattern with Dresselhaus's. Their component along any one axis makes up at most 86% of their squared length, with each direction of k weighted by its splitting squared. The points that are equivalent to it, or nearly, have other axes, and over them all the share is 50%. Rashba's pattern makes up 29% of the spins' squared length, with the same weights.", "The remaining notes are on the crystal's structure and ground state.", "Another structure of this formula, one from the Materials Project in space group P-42_1m, lies 29 meV per atom below the crystal."]}, "run_times": {"this_property": ["r²SCAN single point, 2 runs (4 atoms): 5 s (100 k-points) and 8 s (375 k-points) on 4 vCPUs (AMD EPYC).", "r²SCAN single point with band energies, 2 runs (4 atoms, 100 k-points): 7 s (bands at 40 k-points) and 13 s (bands at 69 k-points) on 4 vCPUs (AMD EPYC).", "r²SCAN+SOC single point with band energies (4 atoms, 100 k-points, with a search for the band edges over many further k-points): 12 s on 16 vCPUs (AMD EPYC).", "Together these used 5.4 vCPU-minutes."]}}